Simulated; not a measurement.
{"formula": "Pt8Si2B", "space_group": "C2/m", "property": "plasma frequency and Fermi velocity", "method": {"name": "r²SCAN", "program": "The DFT code and BoltzTraP2 26.3.1", "known_error": "In our tests on 28 metals, its plasma frequencies missed the measured ones by 13% in the median and were mostly too high, most of all in the magnets Fe and FeSn, at 1.7 and 2.6 times the measured."}, "notes": ["The sums over the Fermi surface are at 300 K, without spin–orbit coupling. The plasma frequency is Drude's, unscreened. All electrons are taken to have one mean free path λ, which isn't calculated. Correlations that make electrons heavier are left out."], "caution": "Some of these results are doubtful; see the notes after them.", "structure": {"cell": {"a": 12.258, "b": 4.019, "c": 6.877, "beta": 100.49}, "sites": [["Pt", "4i", 0.0491, 0, 0.6866], ["Pt", "4i", 0.1824, 0, 0.0611], ["Pt", "4i", 0.3218, 0, 0.4394], ["Pt", "4i", 0.4425, 0, 0.8167], ["Si", "4i", 0.2452, 0, 0.7415], ["B", "2a", 0, 0, 0]], "relaxed_in": "r²SCAN", "starting_structure": "a calculated one from the Alexandria database"}, "values": {"plasma_frequency_eV": 5.83, "rms_fermi_velocity_1e5_m_per_s": 7.65, "resistivity_times_mean_free_path_1e-16_ohm_m2": 11.7, "lowest_plasma_frequency_eV": 5.79, "highest_plasma_frequency_eV": 5.86, "resistivity_times_mean_free_path_along_best_axis_1e-16_ohm_m2": 11.5, "resistivity_times_mean_free_path_along_worst_axis_1e-16_ohm_m2": 12.1}, "ground_state": {"method": "r²SCAN", "program": "dft", "energy_above_hull_meV_per_atom": 60, "magnetic_order": "none"}, "notes_on_the_results": {"notes": ["The plasma frequency is 5.86 eV along b, 5.84 at 10° from a and 5.79 at 10° from the normal to the ab plane, with a root mean square of 5.83. On their own k-mesh, these sums have 0.34 states per eV and atom at the Fermi level.", "The resistivity times λ is 11.5 × 10⁻¹⁶ Ω m² along b, 11.6 at 12° from the normal to the bc plane and 12.1 at 12° from c, with a harmonic mean of 11.7.", "A check of the slopes at some points suggests that the interpolation makes the plasma frequency about 3% too low."]}, "run_times": {"this_property": ["r²SCAN single point with band energies, 33 runs (11 atoms, 288 k-points): from 12 s (bands at 121 k-points) to 33 s (bands at 1,112 k-points) on 16 vCPUs (AMD EPYC), summing to 14 min.", "BoltzTraP2, band interpolation and Boltzmann transport, 4 runs (11 atoms, 6 bands): from 8 s (121 irreducible k-points) to 62 s (2,822 irreducible k-points) on 4 vCPUs (AMD EPYC), summing to 97 s.", "BoltzTraP2, band interpolation and Boltzmann transport, 2 runs (11 atoms, 6 bands): 3.5 min (7,702 irreducible k-points) and 19 min (16,674 irreducible k-points) on 32 vCPUs (AMD EPYC).", "Together these used 16 vCPU-hours."]}}